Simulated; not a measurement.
{"material": "ScAs", "space_group": "Fm-3m (225)", "method": "Plane-wave PAW DFT in our DFT code, on a perfect, fully ordered crystal, which may really be disordered, or stable only at another pressure or temperature. The main method, r²SCAN, relaxed it at 0 K within its space group, and searched its primitive cell for a lower electronic or magnetic state. Its Fermi surface is in r²SCAN, PBEsol, LAK (the meta-GGA of Lebeda, Aschebrock and Kümmel), HSE06 and r²SCAN with spin–orbit coupling, all from that structure and any moments, with no further search. Spin–orbit coupling is left out unless it's named. The interpolated bands were cut into sheets at a row of energies, for a thermal mean at 295 K, and Chambers's formula was summed over the electrons' semiclassical orbits on them, without magnetic breakdown. Except in any section on phonons, the scattering isn't calculated. Every state is assumed to have either the same mean free path λ or the same relaxation time, whose size then cancels from the weak-field Hall coefficient.", "definitions": "The Hall tensor R is that of E = (R B) × J, and is negative for electrons. Its mean is a third of its trace. The Hall density is 1/|eR|, from that mean, and counts the carriers only for a single round pocket. ρλ is the resistivity times an equal path, and its mean is that of the mean conductivity. The Hall mobility is the size of the mean R over the mean resistivity, so in an anisotropic metal it mixes directions. It's left out where the anisotropy is extreme, or puts it above the mobility for every choice of axes. The ballistic conductance is per area of the named plane. x lies along a, y in the plane of a and b, and z at right angles to both.", "tests": "Our tests, as shares of a Hall tensor's largest component (or of 0.5e-10 m³/C, if that is more), for assumed scattering: in the main method, finer meshes and sheets moved about 4,000 metals' tensors at 0 K by a median 0.3%, about one in 100 by over 10%, and the worst by 56%. Our own sum over the triangles stands in for the orbits where the usual sheets failed, where ρλ differs over tenfold between directions, or where the tensors at 0 and 295 K lie very far apart. In PBEsol, VASP with BoltzTraP2 repeated 131 cells of up to 8 atoms within a median 2.5% for equal paths and 5% for equal times, though a tenth were over about 20% off, and the worst 73%. The finer settings moved the mean transverse magnetoresistance at 100 T nm by a median 0.3% of itself and up to 20%, where it's over 0.001%. HSE06's k-mesh is twice as coarse as the others', and neither it nor the phonons' meshes were tested.", "lab_check": "Our Hall coefficients missed their lab check, which was fixed beforehand for equal paths. In 15 nonmagnetic compounds at room temperature, two of them silicides and none an aluminide, the main method's differed from the measured ones by a median 59%, with one sign wrong, and 5 of 14 elements' signs were wrong too. For equal times the compounds' differed by 57%, with no sign wrong. With the phonons' own scattering they differed by 39%, with no sign wrong, in the 14 that gave a value. Most of the measurements are of films or were read off figures, and three doubtful ones were left out. Other studies of three of our worst misses, which we looked for only afterwards, differ from those used by up to tenfold and lie nearer to ours, so these figures may overstate our errors up to twofold.", "series": ["Crystals in Fm-3m with 1 As and 1 X in the primitive cell: Hall coefficients", "Crystals in Fm-3m with 1 Sc and 1 X in the primitive cell: Hall coefficients"], "doubts": ["Some of these results are doubtful; see the notes after them."], "with_the_phonons'_scattering": {"method": "The linearised Boltzmann equation was solved at 295 K, at each functional's own 0 K lattice and without spin–orbit coupling, with harmonic phonons and their couplings from density-functional perturbation theory. It leaves out thermal expansion, anharmonicity, defects and all other scattering. The mean free path is ρλ over the resistivity, averaged over three axes.", "doubts": ["Some of these results are doubtful; see the notes after them."], "by_method": {"r²SCAN": {"Hall_coefficient_1e-10_m3_C": 0.631, "resistivity_uohm_cm": 18.2, "mean_free_path_nm": 28.8, "Hall_mobility_cm2_V_s": 3.5, "cell_lengths_A": [5.474, 5.474, 5.474]}, "PBEsol": {"Hall_coefficient_1e-10_m3_C": 1.94, "resistivity_uohm_cm": 14.0, "mean_free_path_nm": 26.4, "Hall_mobility_cm2_V_s": 14.0, "cell_lengths_A": [5.41, 5.41, 5.41]}, "RPBE": {"Hall_coefficient_1e-10_m3_C": 1.62, "resistivity_uohm_cm": 18.6, "mean_free_path_nm": 24.7, "Hall_mobility_cm2_V_s": 8.7, "cell_lengths_A": [5.536, 5.536, 5.536]}}, "the_resistivity's_lab_check": "This method missed its lab check. At room temperature the main method differed from the measured phonon-limited resistivities of 10 compounds by a factor of 1.6 on average (7 too low). Studies of one compound can differ by 70%. It differed from 16 less certain values, most of which include defects' resistance, by a factor of 1.9 on average (15 too low).", "notes_on_the_results": {"doubts": ["In r²SCAN the program puts the Hall tensor's numerical error at over 5%."]}}, "Hall_coefficient_at_295_K_for_assumed_scattering_1e-10_m3_C": {"r²SCAN": {"equal_mean_free_paths": -6.21, "equal_relaxation_times": 4.19}, "PBEsol": {"equal_mean_free_paths": -4.59, "equal_relaxation_times": -0.055}, "LAK": {"equal_mean_free_paths": -6.96, "equal_relaxation_times": 6.23}, "HSE06": {"equal_mean_free_paths": -7.71, "equal_relaxation_times": 6.71}, "r²SCAN with spin–orbit coupling": {"equal_mean_free_paths": -6.77, "equal_relaxation_times": 0.934}}, "its_mean_for_equal_paths": {"sign": "All 5 methods with a value have it negative, though they share that assumption.", "range_across_methods_1e-10_m3_C": 3.12, "as_percent_of_their_mean_size": 48.0, "equal_times_give_the_opposite_sign_in": ["r²SCAN", "LAK", "HSE06", "r²SCAN with spin–orbit coupling"]}, "by_band_in_r²SCAN_for_equal_paths": {"about": "The bands near the Fermi level, upwards in energy, but for those with next to no part. Two that a screw axis sticks together on a face of the zone count as one.", "bands": [{"percent_of_the_conductivity": 8.0, "part_of_the_mean_Hall_coefficient_1e-10_m3_C": 4.71}, {"percent_of_the_conductivity": 17.3, "part_of_the_mean_Hall_coefficient_1e-10_m3_C": 7.27}, {"percent_of_the_conductivity": 19.9, "part_of_the_mean_Hall_coefficient_1e-10_m3_C": 7.46}, {"percent_of_the_conductivity": 54.8, "part_of_the_mean_Hall_coefficient_1e-10_m3_C": -25.6}]}, "magnetoresistance": {"about": "The rise of the resistivity in a field, in % and to no finer than 0.001, for equal paths. It depends only on the field times the path. A mean is over fields and currents along x, y and z. These values have no lab check.", "transverse_mean": {"r²SCAN": {"100 T nm": 1.3, "1000 T nm": 75.0}, "PBEsol": {"100 T nm": 1.1, "1000 T nm": 61.0}, "LAK": {"100 T nm": 1.4, "1000 T nm": 79.0}, "HSE06": {"100 T nm": 1.5, "1000 T nm": 85.0}, "r²SCAN with spin–orbit coupling": {"100 T nm": 1.2, "1000 T nm": 73.0}}, "longitudinal_mean": {"r²SCAN": {"100 T nm": 0.089, "1000 T nm": 1.5}, "PBEsol": {"100 T nm": 0.091, "1000 T nm": 1.7}, "LAK": {"100 T nm": 0.09, "1000 T nm": 1.4}, "HSE06": {"100 T nm": 0.1, "1000 T nm": 1.5}, "r²SCAN with spin–orbit coupling": {"100 T nm": 0.06, "1000 T nm": 1.2}}}, "Fermi_surface": {"r²SCAN": {"rho_lambda_1e-16_ohm_m2": 52.4, "mean_speed_1e5_m_s": 7.22, "ballistic_conductance_1e15_S_m2": {"(001)": 0.14, "(110)": 0.143, "(111)": 0.145}}, "PBEsol": {"rho_lambda_1e-16_ohm_m2": 39.9, "mean_speed_1e5_m_s": 7.21, "ballistic_conductance_1e15_S_m2": {"(001)": 0.182, "(110)": 0.187, "(111)": 0.191}}, "LAK": {"rho_lambda_1e-16_ohm_m2": 57.2, "mean_speed_1e5_m_s": 7.12, "ballistic_conductance_1e15_S_m2": {"(001)": 0.128, "(110)": 0.131, "(111)": 0.133}}, "HSE06": {"rho_lambda_1e-16_ohm_m2": 62.0, "mean_speed_1e5_m_s": 7.85, "ballistic_conductance_1e15_S_m2": {"(001)": 0.118, "(110)": 0.121, "(111)": 0.123}}, "r²SCAN with spin–orbit coupling": {"rho_lambda_1e-16_ohm_m2": 52.6, "mean_speed_1e5_m_s": 7.09, "ballistic_conductance_1e15_S_m2": {"(001)": 0.14, "(110)": 0.141, "(111)": 0.144}}}, "at_0_K": {"Hall_coefficient_1e-10_m3_C": {"r²SCAN": {"equal_mean_free_paths": -6.31, "equal_relaxation_times": 4.14}, "LAK": {"equal_mean_free_paths": -7.08, "equal_relaxation_times": 6.17}, "HSE06": {"equal_mean_free_paths": -7.83, "equal_relaxation_times": 6.66}, "r²SCAN with spin–orbit coupling": {"equal_mean_free_paths": -6.86, "equal_relaxation_times": 0.85}}, "largest_change_of_a_component_with_finer_meshes_and_sheets_in_r²SCAN": {"equal_mean_free_paths": {"1e-10_m3_C": 0.013, "percent_of_the_largest_component": 0.2}, "equal_relaxation_times": {"1e-10_m3_C": 0.009, "percent_of_the_largest_component": 0.2}}}, "copper_calculated_likewise": {"Hall_coefficient_at_295_K_1e-10_m3_C": {"with_the_phonons'_scattering": {"r²SCAN": -0.399, "PBEsol": -0.389, "RPBE": -0.477}, "equal_mean_free_paths": {"r²SCAN": -0.357, "PBEsol": -0.358, "LAK": -0.35, "HSE06": -0.375}, "equal_relaxation_times": {"r²SCAN": -0.452, "PBEsol": -0.453, "LAK": -0.444, "HSE06": -0.472}}, "transverse_magnetoresistance_at_100_T_nm_percent": {"r²SCAN": 0.027, "PBEsol": 0.027, "LAK": 0.027, "HSE06": 0.028}}, "structure_in_r²SCAN": {"conventional_cell": {"lengths_A": [5.4743, 5.4743, 5.4743], "angles_deg": [90.0, 90.0, 90.0]}, "primitive_vectors_A": [[0.0, 2.7372, 2.7372], [2.7372, 0.0, 2.7372], [2.7372, 2.7372, 0.0]], "fractional_sites": [["Sc", 0.0, 0.0, 0.0], ["As", 0.5, 0.5, 0.5]]}, "notes_on_the_results": {"doubts": ["The mean Hall coefficient's sign depends on the scattering: r²SCAN's for equal paths is the opposite of that for equal times and the phonons' own scattering in r²SCAN, PBEsol and RPBE, and so may be wrong.", "In r²SCAN its bands' parts of the mean Hall coefficient for equal paths nearly cancel, so unequal scattering could change even its sign."]}, "run_times": ["r²SCAN relaxation of the crystal, with a search for lower electronic states, in our DFT code (2 atoms): 12 s on 32 vCPUs (AMD EPYC).", "r²SCAN Fermi sheets at 295 K, with their orbits in a magnetic field, in our DFT code (2 atoms): 27 s on 16 vCPUs (Intel Xeon).", "r²SCAN Fermi sheets at 0 K, with their orbits in a magnetic field, in our DFT code, 2 runs (2 atoms): 7 to 8 s each on 16 vCPUs (AMD EPYC, Intel Xeon).", "PBEsol Fermi sheets at 295 K, with their orbits in a magnetic field, in our DFT code (2 atoms): 13 s on 16 vCPUs (AMD EPYC).", "LAK Fermi sheets at 295 K, with their orbits in a magnetic field, in our DFT code (2 atoms): 32 s on 16 vCPUs (Intel Xeon).", "LAK Fermi sheets at 0 K, with their orbits in a magnetic field, in our DFT code (2 atoms): 6 s on 16 vCPUs (AMD EPYC).", "HSE06 Fermi sheets at 295 K, with their orbits in a magnetic field, in our DFT code (2 atoms): 46 s on 16 vCPUs (Intel Xeon).", "HSE06 Fermi sheets at 0 K, with their orbits in a magnetic field, in our DFT code (2 atoms): 7 s on 16 vCPUs (Intel Xeon).", "r²SCAN with spin–orbit coupling Fermi sheets at 295 K, with their orbits in a magnetic field, in our DFT code (2 atoms): 34 s on 16 vCPUs (Intel Xeon).", "r²SCAN with spin–orbit coupling Fermi sheets at 0 K, with their orbits in a magnetic field, in our DFT code (2 atoms): 8 s on 16 vCPUs (AMD EPYC).", "r²SCAN phonons and their Hall coefficient, in our DFT code (2 atoms): 815 s on 32 vCPUs (AMD EPYC).", "PBEsol relaxation of the crystal, with a search for lower electronic states, in our DFT code (2 atoms): 40 s on 32 vCPUs (Intel Xeon).", "PBEsol phonons and their Hall coefficient, in our DFT code (2 atoms): 748 s on 32 vCPUs (Intel Xeon).", "RPBE relaxation of the crystal, with a search for lower electronic states, in our DFT code (2 atoms): 12 s on 32 vCPUs (AMD EPYC).", "RPBE phonons and their Hall coefficient, in our DFT code (2 atoms): 544 s on 32 vCPUs (Intel Xeon)."]}